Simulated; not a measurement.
{"formula": "Ba2DySbO6", "space_group": "Fm-3m", "property": "point defect", "of": {"defect": "Er on Dy's site"}, "method": {"name": "r²SCAN supercell at one k-point, searched from several starting structures in PBEsol, corrected for its size, and set against HSE06's band edges, with the 4f electrons of Er held in the core, as many as Er³⁺ has", "program": "VASP 6.6.1, with our DFT code for the band edges and the permittivity, and pydefect 0.10.1 for the correction", "known_error": "This sort of defect wasn't checked systematically, but donors' levels deeper than 0.1 eV were 0.4 eV from measured ones on average, and anion vacancies' 0.6 eV; any level at which the 4f shell of Er gains or loses an electron is missing, and so is any charge that needs one; formation energies were 0.5 eV off for Schottky and Frenkel pairs, nearly all in halides, and a like calculation of neutral oxygen vacancies was 0.8 eV off."}, "notes": ["The 4f electrons of Er are held in the core, so any band edge, level or trapping that they would bring is left out.", "O₂ is taken as no richer than at 1000 K and 1 bar, and all else is at 0 K.", "An electron that might trap itself beside it wasn't sought. Only the nearest neighbours are listed, so longer bonds may be left out. HSE06 often makes so wide a gap too narrow, by a few tenths of an eV or, in the widest, by over 2 eV, so levels may lie further from one edge or both than is given, and one just inside the true gap may be missed. The edges' error also passes into the formation energies of charged states, and of those with a shallow or localised carrier.", "The remaining notes are on the crystal's structure and ground state.", "Dy is calculated as trivalent, with its 4f electrons held in the core, so their moment and levels are left out. Its PAW file is pslibrary's, regenerated with an added f projector that was set by agreement with VASP.", "The gap in r²SCAN is usually too narrow, but the 4f levels that are left out, above all Pr's and Tb's, can really lie inside a wide gap, and make the real one narrower still.", "The ground state's values with spin–orbit coupling are our DFT code's without it, plus the changes that VASP finds in r²SCAN, since our DFT code can't add it with our PAW files that hold 4f electrons in the core."], "caution": "Some of these results are doubtful; see the notes after them.", "values": {"host_band_gap_eV": 5.64, "stable_charges": [0], "further_charges_may_be_stable": true, "transition_levels": [], "formation_energy_with_fermi_level_at_valence_band_top_eV": {"0": 0.03}, "formation_energy_with_fermi_level_in_mid_gap_eV": 0.03, "growth_for_these_energies": {"favours_the_defect": "most", "chemical_potentials_from_elements_at_0_K_eV": {"Er": -9.56, "Dy": -9.35}, "in_equilibrium_with": ["solid Ba₂ErSbO₆ from the Materials Project"]}}, "structure": {"cell": {"a": 8.434}, "sites": [["Ba", "8c", 0.25, 0.25, 0.25], ["Dy", "4a", 0, 0, 0], ["Sb", "4b", 0.5, 0.5, 0.5], ["O", "24e", 0.2639, 0, 0]], "relaxed_in": "r²SCAN", "starting_structure": "a measured one from the Crystallography Open Database"}, "ground_state": {"method": "r²SCAN", "program": "our DFT code", "energy_above_hull_meV_per_atom": 0, "magnetic_order_without_4f_moments": "none"}, "notes_on_the_results": {"notes": ["Charges from +2 to −2 were calculated, in a supercell of 60 atoms whose images lie 10.3 Å apart. There, at one mean-value k-point, away from Γ, VASP relaxed 17 defect structures with PBEsol, and then, with r²SCAN, the best at each charge that the defect held. A relaxation stops, often at its first step in the second functional, once it is predicted to gain under 4 meV more in the first or 8 meV in the second, and that gain is counted. One that runs out of steps may have up to 50 meV left. The size correction (after Kumagai and Oba) uses a static permittivity of 22.", "Aligned by the mean electrostatic potential, HSE06's valence-band top lies 0.79 eV below r²SCAN's, and its conduction-band bottom 0.27 eV above r²SCAN's, whose gap is 4.58 eV with the supercell's settings. These values leave out spin–orbit coupling, which hardly changes the ground state's gap. The 4f electrons of Dy are held in the core, so any band edge, level or trapping that they would bring is left out. Unless it is said below, a deep level stays put while those edges move, so its depth changes by that edge's shift.", "At a charge of 0, it has 6 O at 2.21 Å, where Dy had 6 O at 2.23 Å. At a charge of −2, it has 6 O at 2.05 to 2.24 Å, where Dy had 6 O at 2.23 Å. At a charge of +1 the defect has the localised hole. It is shared by two O, which close from 2.82 to 2.52 Å and hold 49% and 32% of its orbital.", "At a charge of +2 it or the atoms near it can rearrange, but the best such structure that was found misses being stable by 0.31 eV where it comes nearest: it has 6 O at 2.09 to 2.31 Å, where Dy had 6 O at 2.23 Å, and one O atom has moved 1.7 Å off its site, and two O have formed a bond of 1.52 Å.", "The following capture's numbers are only for information, and aren't settled, since the energy of one of its two charges isn't. At a charge of −2 the defect can capture a hole from the valence-band top, which frees 4.53 eV. The atoms then move, by 3.4 amu^½ Å in mass-weighted distance, and give 1.23 eV to phonons, so the emission peaks at 3.30 eV. Of that relaxation, 0.15 eV is the correction for the cell's size, mostly for the ions' polarisation beyond it. The motion and its forces are only those within the cell. By the forces that set off that motion, the phonons' mean energy is 64 meV, and so the Huang–Rhys factor is 19. That makes the band 0.66 eV wide at half its height in the cold, and 0.72 eV at 300 K. The two states' parabolas cross 2.2 eV up, which is the classical barrier to capture without light. Any error in HSE06's gap passes into these energies. This capture is at the level (−1/−2), 4.53 eV above the valence-band top and 1.11 eV below the conduction-band bottom. That isn't among the levels above, since the state at a charge of −1 misses being stable by 0.45 eV where it comes nearest. In that state, with one unpaired electron, it has 6 O at 2.14 to 2.22 Å, where Dy had 6 O at 2.23 Å.", "At a charge of −2, but for the move of the conduction-band bottom to HSE06's, electrons are bound hardly more deeply than in the perfect crystal, if at all, and may lie on the host. So that charge isn't counted. A hole traps itself beside it by 0.40 eV, and in the perfect crystal by 0.37 eV, so the defect hardly binds it, and the energy and levels at a charge of +1 aren't counted. Whether a charge more negative than 0 is stable isn't known, since that turns on an energy that this method can't give.", "These numbers aren't settled, and are only for information. With the Fermi level at the valence-band top, the formation energy came out at −0.06 eV at a charge of +2, −0.37 eV at +1, 5.45 eV at −1 and 9.97 eV at −2. A localised carrier's energy is from an orbital of the distorted cell without it, and moves with its band edge from r²SCAN to HSE06. Counted from the valence-band top, the runs put the level (+1/0) at 0.40 eV and the level (0/−2) at 4.97 eV."]}, "run_times": {"this_property": ["Our DFT code, r²SCAN single point (10 atoms, 4×4×4 k-mesh): 7 s on 4 vCPUs (Intel Xeon Platinum 8488C).", "Our DFT code, HSE06 single point with band energies (10 atoms, 4×4×4 k-mesh, bands at 1 k-point): 17 s on 16 vCPUs (Intel Xeon).", "Our DFT code, r²SCAN single point with band energies (10 atoms, 5×5×5 k-mesh, bands at 4 k-points): 6 s on 4 vCPUs (Intel Xeon).", "Our DFT code, r²SCAN DFPT Γ-point phonons, permittivity and Born charges with their ground state (10 atoms, 4×4×4 k-mesh, 4×4×4 k-mesh for the field's response in a reduced basis, 8×8×8 k-mesh for the sum of the electric susceptibility): 5.1 min on 4 vCPUs (Intel Xeon 6975P-C).", "pydefect, finite-size charge corrections, 22 runs: 2 to 4 s each on 4 vCPUs (AMD EPYC), summing to 59 s.", "Its runs, timed or not, include those on the perfect crystal, and any on an element, but not those behind its hull of competing phases."]}}